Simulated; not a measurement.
{"formula": "PdS", "space_group": "P4_2/m", "property": "a calculation that gave no result", "of": {"calculation": "a search for hops in a learned potential", "settings": {"ion": "S", "by": "vacancy"}}, "method": {"name": "a search for hops in a learned potential, for the crystal as relaxed in r²SCAN", "program": "UPET 0.3.1, and the DFT code"}, "caution": "The crystal's structure or ground state is in some doubt; see the notes after the results.", "structure": {"cell": {"a": 6.474, "c": 6.636}, "sites": [["Pd", "2c", 0, 0.5, 0], ["Pd", "2e", 0, 0, 0.25], ["Pd", "4j", 0.4681, 0.2573, 0], ["S", "8k", 0.193, 0.3079, 0.2287]], "relaxed_in": "r²SCAN", "starting_structure": "a measured one from the Crystallography Open Database"}, "ground_state": {"method": "r²SCAN", "program": "dft", "energy_above_hull_meV_per_atom": 0, "magnetic_order": "none"}, "notes_on_the_results": {"notes": ["No barrier is given for S by vacancies, since the search in the learned potential failed to reach the saddle of a hop that may decide the barrier, and a second search, in PET-OMat, gave no sound path either. So DFT had no sound path to calculate. The search ran in the learned potential PET-MAD, in a supercell of 64 atoms that repeats every 11.3 Å, with the crystal's lattice held. The vacancy and its saddles were then relaxed again in a cell of 256 atoms (18.3 Å), whose energies are given. The potential has no notion of charge. Energies are counted from the vacancy's lowest form. The lowest hops are one of 3.34 Å, with its saddle at 1.70 eV; one of 3.60 Å along c, at 1.73 eV; one of 3.53 Å along ⟨110⟩, at 2.27 eV; one of 4.69 Å, at 2.80 eV; one of 4.71 Å in the ab plane, at 2.94 eV. Of 12 candidate hops, 7 were followed to a saddle. As the potential relaxes them, without DFT, the hops that it followed to a saddle cross the crystal along c at 1.73 eV, which is at best an upper limit. That figure doesn't count as a value. Halfway along, and roughly relaxed by the potential in the smaller cell, 2 hops whose saddles weren't reached lie at 1.03 eV and 1.03 eV. The search broke down there, so that is no result. Their bands had their highest images at 29.36 eV and 11.11 eV when given up, which is no result either. The search was then repeated with PET-OMat as the potential. As the potential relaxes them, without DFT, the hops that it followed to a saddle cross the crystal along c at 1.57 eV, which is at best an upper limit. That figure doesn't count as a value. Halfway along, and roughly relaxed by the potential in the smaller cell, one hop whose saddle wasn't reached lies at 1.19 eV. The search broke down there, so that is no result. Its band had its highest image at 9.96 eV when given up, which is no result either. Every barrier, place, length and energy here, but the perfect crystal's, comes from structures that the learned potential relaxed and DFT didn't. Fixed settings of the search for hops, unless a run says otherwise: BFGS relaxes the defect's forms to 0.015 eV/Å or for 150 steps, whichever comes first. Each hop is first relaxed halfway along, in up to 5 of the roomiest ways past the atoms in between. Only hops that may bear on a barrier, and a few more, get a band, by one of those ways. Another way gets one only if its middle lies below that band's top, so a lower way can be missed. A band starts with 5 to 9 images between its ends, and has springs of 1 eV/Å² and the improved tangent. FIRE moves it to 0.3 eV/Å or for 25 steps, and then, with its top image climbing and looser limits for the others, to 0.04 eV/Å or for 80 steps. A band that passes a resting place is split there. A top image that hasn't settled is then moved on its own, by BFGS. A hop is given up if its ends relax to other places, if over 0.12 eV/Å is left on its top image, or if an atom jumps over 2.2 Å between images. In a larger cell BFGS relaxes each form and saddle to 0.01 eV/Å or for 110 steps, with a saddle kept from moving along its band. Any band still running 120 minutes into the search is stopped, and so is any relaxation at 180 minutes. Within one search, any second potential only recalculates the energies, with no atom moved, and its figures aren't given here.", "The remaining notes are on the crystal's structure and ground state.", "In r²SCAN, a gap as narrow as this crystal's is often half the real one, or less."]}, "run_times": {"this_calculation": ["The learned potential PET-MAD, relaxations and nudged elastic bands for a vacancy's hops, then single points of the smaller cell in PET-OMat (63 atoms, at least 7 paths, minima and saddles relaxed again with 255 atoms): 19 min on 16 vCPUs (AMD EPYC).", "The learned potential PET-OMat, relaxations and nudged elastic bands for a vacancy's hops, then single points of the smaller cell in PET-MAD (63 atoms, at least 7 paths, minima and saddles relaxed again with 255 atoms): 9.7 min on 16 vCPUs (Intel Xeon).", "Together these used 7.6 vCPU-hours."]}}